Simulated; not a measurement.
{"formula": "KF", "space_group": "Fm-3m", "property": "the bulk modulus, at the volume where the RPA's energy is least", "method": {"name": "the RPA on the bulk modulus, starting from the crystal as relaxed in r²SCAN", "program": "VASP 6.6.1; our DFT code", "by_quantity": ["bulk modulus: RPA"], "in_general": "Exact exchange plus correlation in the random-phase approximation (RPA), on r²SCAN's orbitals, at five volumes, without vibrations. The ground state's own method gives the curve's shape. Against measurements listed by Goldzak et al. (2022) and Levämäki et al. (2014), it missed on average by 2% for seven simple insulators, 4% for ten nonmagnetic transition metals and 7% for five soft metals. r²SCAN missed by 3, 8 and 6%. VASP gives the exchange and correlation energies, or our DFT code for a soft metal, and in a check the other repeats them. Our own scripts choose the cells, combine and extrapolate the runs, and fit the curve.", "caveats": ["The error is judged from the energies' scatter and their changes with the settings, and from the error of the volume, on which a modulus depends steeply. It leaves out the RPA's own error."]}, "notes": ["VASP calculated the energy by the RPA, with exact exchange, on r²SCAN's orbitals, at 15.39, 17.01, 18.80, 20.78 and 22.96 Å³ per atom.", "The error is judged from the energies' scatter and their changes with the settings, and from the error of the volume, on which a modulus depends steeply. It leaves out the RPA's own error. The calculations went as far as 125 k-points."], "values": {"bulk_modulus_by_the_RPA_in_GPa": 34}, "structure": {"cell": {"a": 5.318}, "sites": [["K", "4a", 0, 0, 0], ["F", "4b", 0.5, 0.5, 0.5]], "relaxed_in": "r²SCAN", "starting_structure": "a measured one from the Crystallography Open Database"}, "notes_on_the_results": {"notes": ["Bulk modulus by the RPA: 34 ± 3 GPa, at zero pressure and without vibrations. That is at 18.81 Å³ per atom, where its energy is least.", "From the same cells r²SCAN gives 35 GPa, at its own 18.80 Å³ per atom. The two methods' own moduli differ by no more than the error, so this doesn't settle which is the larger.", "At those volumes the RPA's energy lies 98, 24, 0, 18 and 67 meV per atom above the lowest of them, and r²SCAN's figures are 101, 23, 0, 19 and 68.", "r²SCAN's curve is scaled and tilted to fit the RPA's energies, which scatter about it by 1.2 meV per atom. The symmetry is kept, so nothing here tests whether the crystal is stable."], "on_the_method": {"uncertainty_of_the_calculation": {"bulk modulus": "2.8 GPa"}}}, "run_times": {"this_calculation": ["Our DFT code, r²SCAN relaxation in a fixed cell, 5 runs (2 atoms, 1,024 k-points, 1 step): 2 s each on 4 vCPUs, summing to 10 s."]}}